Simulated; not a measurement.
{"step": "Al(iPr-amd)I2* → Al(iPr-amd)I* + I*", "abbreviations": {"iPr-amd": "N,N'-diisopropylacetamidinate, C8H17N2"}, "face": "Ni₂Al₃(10-11)", "about": "Part of a network of reactions for the thermal atomic layer deposition of Ni2Al3 on itself. The slab was cut from the crystal at rev-vdW-DF2's lattice (a = 4.023, c = 4.895 Å), and is 8.5 Å thick, with its lowest 56% of atoms held and Al outermost. In rev-vdW-DF2 it had the lowest surface energy of 27 endings of 9 low-index faces that aren't polar, each in its smallest cell, at chemical potentials midway between those of the film's equilibria with its two neighbouring solids. In rev-vdW-DF2's tests of this slab with Cl, CO and an adatom, a finer k-mesh than the energies' moved an energy of adsorption by up to 0.01 eV (0.9%), a wider cell (where the site was the same) by 0.01 eV (0.9%), and more held layers by 0.04 eV (2.9%), where the percentages are of those energies' mean size.", "method": "Plane-wave PAW DFT in our DFT code. rev-vdW-DF2 made the structures and vibrations, from starts that learned potentials proposed, and r²SCAN+rVV10, optB88-vdW and RPBE are single points on those structures. optB88-vdW is close kin to rev-vdW-DF2, so their agreement shows little, and RPBE has no dispersion, so it binds large fragments too weakly. A star marks what is adsorbed. Each fragment is alone in its cell on a clean face, where a film that grows is crowded and rough. Energies are electronic, with no zero-point energy unless they say so. The slab is Al96Ni48, with its lowest 80 atoms held, in a cell of 1.93 nm² by 27.5 Å, with a dipole correction. Its k-mesh is 2×2 shifted for structures and 3×3 for energies, which are extrapolated from a Gaussian smearing of 0.2 eV. Each energy had a search for lower electronic states. rev-vdW-DF2's also tested for a magnet, and the other methods have spin only where it found one. Wavenumbers are with the slab held still, so by the reduced mass the stretch of a bond to one of its atoms is too low, by up to about half where that atom is much the lighter. Reactants and products are each at their lowest found, and apart, from runs that aren't among those timed here. Free molecules and solids were relaxed in rev-vdW-DF2 too, in cells and meshes of their own, and each method has one cutoff for them and the slab. Atoms count as bonded within 1.22 times the sum of their covalent radii plus 0.1 Å, and hollows of different stacking aren't told apart.", "search": "The learned potential PET-MAD began 18 scans and 40 guesses with the bonds half made, and refined the lowest, which it also tried at 24 other places. Another learned potential climbed from 32 copies of the lowest tops. DFT tried 4 of the lowest paths, and a lower one may exist. Moves between sites and conformers are taken to be faster than the step. One calculator jumped between all these structures, which is the likely cause of any warning on its trajectory's energy.", "known_errors": ["Against 15 barriers of small molecules on Ru, Rh, Ir and NiAl, derived from measurements (three are those of functionals that match molecular beams, one of them RPBE), the mean absolute error was 0.41 eV (46% of the mean size) in rev-vdW-DF2, 0.50 (55%) in r²SCAN+rVV10, 0.35 (39%) in optB88-vdW and 0.16 (18%) in RPBE. On average rev-vdW-DF2 put the 7 from the gas 0.56 eV (77%) too low, the 5 splittings on the surface 0.29 eV (31%) too low and the 3 recombinations 0.28 eV (22%) too high. In rev-vdW-DF2, 29 differences between them of over 0.2 eV (0.87 on average) were 58% off, and 86% had the right sign. So rev-vdW-DF2 missed our pass mark (0.2 eV and 25%, with differences under 50% off and 85% right in sign). RPBE met it. Trends between faces are barely tested. No measured case had a halogen, a precursor or a large ligand, or was on Mo or a silicide.", "In all 26 whole reactions that were checked against tabulated enthalpies (of metal halides, carbonyls and RuO₄), all four methods put the way from the gaseous precursor to the film too far uphill, by a mean 1.6 to 1.9 eV a molecule (47% to 57% of the mean size). Their spread doesn't show this error, and how it's shared among the steps is unknown.", "A random 162 steps were searched again on PET-MAD alone, about three times as hard and from another seed. In rev-vdW-DF2 its top was over 0.1 eV lower (about 14% of a typical barrier) in 24, and that much higher in 11. Only 10 of the lower ones were converged saddles that lead to the products, and those were at most 0.5 eV lower.", "As a test of the program alone, VASP made r²SCAN+rVV10 single points on the same structures for 1099 steps of smaller fragments without spin. Its barriers differed from our DFT code's by a mean 0.004 eV (0.6% of their mean size), and by at most 0.03."], "outcome": "On the lowest proposed path DFT found no saddle, and its start relaxed straight to the products. The top is no stationary point: DFT relaxed it with its reacting coordinates held where PET-MAD's path was highest, and with springs on any other bond within the adsorbate that was about to part.", "reaction_energy_eV": {"rev-vdW-DF2": -0.75, "r²SCAN+rVV10": -0.86, "optB88-vdW": -0.74, "RPBE": -0.98, "range": "0.24 eV, 29% of their mean size (0.12 eV without RPBE)", "signs": "agree"}, "in_rev-vdW-DF2": {"apart": {"Al(iPr-amd)I2*": "Al to 3 Al; C to 1 Al; N to 1 Al (×2); I to 1 Al (×2)", "Al(iPr-amd)I*": "Al to 3 Al; C to 1 Al; N to 1 Al (×2)", "I*": "I to 2 Al"}, "along_the_path": {"top": {"eV_against_the_top_on_the_structures_mesh": 0.0, "parting_Al1–I29_Å": 4.29, "bonded": "Al to 3 Al; C to 1 Al; N to 1 Al (×2); I to 1 Al (×2)"}, "after": {"eV_against_the_top_on_the_structures_mesh": -0.2, "parting_Al1–I29_Å": 4.85, "bonded": "Al to 3 Al; C to 1 Al; N to 1 Al (×2); I to 2 Al (×2)"}}, "at_the_top": {"bonds_to_the_slab_Å": {"Al1–Al(s)": [2.45, 2.88, 3.01], "C6–Al(s)": [2.12], "N7–Al(s)": [2.04], "N18–Al(s)": [2.01], "I29–Al(s)": [2.68], "I30–Al(s)": [2.73]}, "own_bonds_Å": {"Al1–C6": 2.53, "C2–C6": 1.52, "Al1–N7": 1.96, "C6–N7": 1.55, "N7–C8": 1.51, "C8–C10": 1.53, "C8–C14": 1.53, "Al1–N18": 2.01, "C6–N18": 1.54, "N18–C19": 1.51, "C19–C21": 1.53, "C19–C25": 1.53, "Al1–I30": 3.12}, "bader_charge_e": -2.9, "bader_charges_e": {"Al1": 0.96, "C2": 0.03, "C6": -0.05, "N7": -1.47, "C8": 0.32, "C10": 0.02, "C14": 0.02, "N18": -1.46, "C19": 0.32, "C21": 0.01, "C25": 0.01, "I29": -0.72, "I30": -0.7}, "work_function_eV": {"clean": 3.88, "with_it": 3.66}, "largest_move_of_a_slab_atom_Å": 0.37, "wavenumbers_cm-1": "10 20 29 35 53 70 74 89 95 98 107 120 141 163 174 193 207 221 236 253 258 281 285 295 317 338 380 393 403 412 435 504 558 613 674 693 714 809 824 882 888 914 919 923 948 1032 1048 1082 1097 1104 1108 1119 1136 1151 1297 1306 1336 1342 1347 1349 1356 1361 1368 1400 1408 1415 1419 1433 1436 1438 1449 1451 1455 2858 2873 2885 2887 2897 2930 2936 2979 2982 2983 2996 2996 3010 3024 3026 3029 3034", "structure_Å": "Al1 0.00 0.00 2.05; C2 -3.06 1.91 3.17; H3 -4.08 1.53 3.00; H4 -3.12 3.00 3.07; H5 -2.78 1.67 4.21; C6 -2.15 1.34 2.10; N7 -0.68 1.84 2.13; C8 -0.09 2.74 3.18; H9 0.95 2.87 2.82; C10 0.01 2.13 4.58; H11 -0.96 2.06 5.07; H12 0.46 1.12 4.55; H13 0.67 2.75 5.21; C14 -0.68 4.15 3.28; H15 0.03 4.82 3.78; H16 -0.89 4.58 2.28; H17 -1.62 4.18 3.84; N18 -2.00 -0.19 2.09; C19 -2.49 -1.12 3.17; H20 -2.24 -2.11 2.74; C21 -4.00 -1.13 3.42; H22 -4.29 -2.09 3.89; H23 -4.57 -1.05 2.47; H24 -4.34 -0.32 4.08; C25 -1.73 -1.02 4.49; H26 -1.93 -0.08 5.02; H27 -0.64 -1.11 4.33; H28 -2.02 -1.85 5.15; I29 1.24 -4.06 2.64; I30 3.02 0.07 2.86; Al(s) 0.49 -0.52 -0.29; Al(s) -2.23 -0.89 0.22; Al(s) -0.09 2.22 0.21; Al(s) -2.91 1.86 0.19; Al(s) 1.00 -3.15 0.13; Al(s) 3.14 0.12 0.14"}}, "notes": ["Whatever has over nine atoms other than H is in a wider cell than the rest. Each energy is taken against its own cell's clean slab.", "Past the top further bonds part, to give Al(iPr-amd)* + 2 I*, so the path doesn't end at the equation's products, and any backward rate follows only from detailed balance.", "In RPBE the reactant lies above the free molecule at this structure, so that method's rates here mean little.", "No barrier was sought between the gas and its adsorbed state.", "In rev-vdW-DF2, r²SCAN+rVV10, optB88-vdW, RPBE the top lies below the reactants or the products, so the barrier is at least the rise to the higher of those."], "run_times": ["a search for a fragment's poses with the learned potential PET-MAD (174 atoms): 2,250 s on 16 vCPUs (AMD EPYC).", "a search for a step's saddles with the learned potential PET-MAD (174 atoms): 2,075 s on 16 vCPUs (AMD EPYC).", "rev-vdW-DF2 search for a saddle and its ends in our DFT code, with the learned potential PET-MAD choosing the steps, 2 runs (174 atoms): 1,356 to 6,934 s each on 16 vCPUs (Intel Xeon).", "rev-vdW-DF2 relaxation of a slab in our DFT code (144 atoms): 128 s on 16 vCPUs (Intel Xeon).", "rev-vdW-DF2 single point on a slab in our DFT code, with a search for lower electronic states, 2 runs (144 atoms): 99 to 707 s each on 16 vCPUs (AMD EPYC, Intel Xeon).", "r²SCAN+rVV10 single point on a slab in our DFT code, with a search for lower electronic states, 2 runs (144 to 174 atoms): 380 to 929 s each on 16 vCPUs (Intel Xeon).", "optB88-vdW single point on a slab in our DFT code, with a search for lower electronic states, 2 runs (144 to 174 atoms): 102 to 130 s each on 16 vCPUs (AMD EPYC).", "RPBE single point on a slab in our DFT code, with a search for lower electronic states, 2 runs (144 to 174 atoms): 76 to 137 s each on 16 vCPUs (AMD EPYC, Intel Xeon).", "searches for saddles and their ends with a learned potential, and not DFT (174 atoms): 55 s on one shared H100.", "a run of our DFT code that needed more memory (174 atoms): 783 s on 16 vCPUs (Intel Xeon).", "rev-vdW-DF2 single point on a slab in our DFT code, with a search for lower electronic states (174 atoms): 301 s on 32 vCPUs (AMD EPYC).", "rev-vdW-DF2 force constants of an adsorbate by finite differences in our DFT code, 5 runs (174 atoms): 1,093 to 4,231 s each on 16 vCPUs (AMD EPYC, Intel Xeon)."]}